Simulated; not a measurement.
{"formula": "BiVO4", "space_group": "I4_1/amd", "property": "relaxed structure and ground state", "method": {"name": "PBE+D3", "program": "dft", "in_general": "The crystal is relaxed with density functional theory in a plane-wave PAW code, using PBE+D3, with spin. That is PBE, a GGA functional, with the D3(BJ) correction for dispersion forces. DFT starts from a learned potential's guess (PET-MAD or PET-OMat) where that lies near the starting structure, and from the starting structure too where the guess goes far. A few collinear magnetic orders are tried wherever a moment survives, and the relaxation keeps the starting symmetry unless such an order lowers it. All this is at 0 K, for perfectly ordered crystals, without zero-point energy, spin–orbit coupling or a Hubbard U.", "caveats": ["Spin–orbit coupling, which is left out, may narrow this gap. In our tests on 266 insulators with bismuth, pooled over methods from PBE and r²SCAN to hybrids and G₀W₀, it took 0.45 eV off the gap in the median, and up to 1.7."]}, "structure": {"origin_choice": 2, "cell": {"a": 7.329, "c": 6.459}, "sites": [["Bi", "4a", 0, 0.75, 0.125], ["V", "4b", 0, 0.25, 0.375], ["O", "16h", 0, 0.0684, 0.206]], "relaxed_in": "PBE+D3", "starting_structure": "a measured one from the Crystallography Open Database", "before_relaxation": {"space_group": "I4_1/amd", "origin_choice": 2, "cell": {"a": 7.303, "c": 6.584}, "sites": [["Bi", "4a", 0, 0.75, 0.125], ["V", "4b", 0, 0.25, 0.375], ["O", "16h", 0, 0.072, 0.208]]}}, "values": {"volume_Å3_per_atom": 14.46, "density_g_per_cm3": 6.2, "formation_energy_eV_per_atom": -1.982, "band_gap_eV": 2.59, "least_direct_gap_eV": 2.59, "magnetic_order": "none"}, "measured": ["Measured at an unlisted temperature: a = 7.303 Å and c = 6.584 Å (Neues Jahrbuch für Mineralogie, Monatshefte, page 151, 1981; COD 9011741). The relaxed volume is 1.2% smaller. In the measured cell, the relaxed fractional coordinates put every atom within 0.03 Å of its measured place."], "notes_on_the_results": {"notes": ["Relaxed BiVO₄: space group I4_1/amd, 12 atoms in the primitive cell, 14.46 Å³ per atom, 6.20 g/cm³", "Neighbours: Bi has 8 O (4 at 2.39 and 4 at 2.52 Å) [distorted BiO₈ triangular dodecahedron]. V has 4 O at 1.72 Å [VO₄ tetrahedron, angles 101 to 114°]. O has 1 V at 1.72 Å and 2 Bi at 2.39 and 2.52 Å. The shortest Bi–V distance is 3.23 Å.", "Formation energy: −1.982 eV per atom, from rhombohedral Bi (space group R-3m), bcc V (space group Im-3m) and O₂ molecules.", "Magnetism: no moments survive from a start with parallel spins.", "Band gap (PBE+D3): 2.59 eV, direct, at a point near k = (0, 0, 0.66). Spin–orbit coupling, which is left out, may narrow this gap. In our tests on 266 insulators with bismuth, pooled over methods from PBE and r²SCAN to hybrids and G₀W₀, it took 0.45 eV off the gap in the median, and up to 1.7. Here k is in the reciprocal axes of the conventional cell."]}, "run_times": {"this_calculation": ["PBE+D3 single point, 2 runs (12 atoms): 6 s (6×6×6 k-mesh) and 10 s (4×4×4 k-mesh, spin-polarised) on 4 vCPUs.", "PBE+D3 relaxation (12 atoms, 4×4×4 k-mesh, 5 steps): 6 s on 4 vCPUs (AMD EPYC).", "PBE+D3 single point with band energies, 3 runs (12 atoms, 4×4×4 k-mesh): from 5 s (bands at 32 k-points) to 8 s (bands at 61 k-points) on 4 vCPUs (AMD EPYC), summing to 19 s.", "s-dftd3, D3 dispersion energies at several volumes (12 atoms): 1 s on 4 vCPUs (Intel Xeon).", "Together these used 2.8 vCPU-minutes."]}}